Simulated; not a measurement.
{"formula": "WCo7", "space_group": "Fm-3m", "property": "relaxed structure and formation energy", "method": {"name": "r²SCAN", "program": "dft", "known_error": "On magnetic metals in our tests, it missed measured formation enthalpies by 0.08 eV per atom and volumes by 2% on average. Its competing phases and elements may have used one too. Put on one zero, their energies agreed within 0.13 meV per atom in nine of ten, but about one magnetic run in fifty ended in another state."}, "notes": ["A learned potential took the relaxation's first steps, and DFT finished it. No distortion of lower symmetry was looked for, except any that an order of spins or orbitals brings, so the crystal may be unstable against one.", "The values with spin–orbit coupling rest on a further run, with no atom moved and the spins started along c. All the others leave it out.", "The hull is built from a list of measured and predicted phases of these elements, in the same method. Most of those were relaxed by a learned potential and then loosely by DFT, which in a few left the potential's cell as it was.", "In our tests the cohesive energies of 22 transition metals missed by 0.4 eV per atom on average, and a compound carries its elements' errors in proportion.", "The states at the Fermi level are averaged over about 0.1 eV.", "A label such as Co1 counts that element's sites, in the structure's order.", "The formation energy is relative to bcc W and ferromagnetic fcc Co (lower in r²SCAN than its usual form).", "Our list of phases has no other structure of this formula, so none was compared.", "r²SCAN puts the magnetic metals Cr, Fe and Co too low in energy beside many of their compounds, so one that has been made can seem unstable, most of all where that element is among its competing phases. In our tests, the formation energies of CoSb, Co₂P, Zr₂Co, HfCo₂, FeGe, FeSi and Cr₃Si lay about 0.1 to 0.2 eV per atom above measured ones, but those of Pt's alloys with Cr or Fe (CrPt₃, FePt, FePt₃ and Fe₃Pt) lay about as far below.", "r²SCAN can give a metal moments that are too large, or that the real one lacks, and can choose the wrong order."], "structure": {"cell": {"a": 7.088}, "sites": [["W", "4a", 0, 0, 0], ["Co", "4b", 0.5, 0.5, 0.5], ["Co", "24d", 0, 0.25, 0.25]], "relaxed_in": "r²SCAN", "before_relaxation": {"source": "a calculated one from the Alexandria database", "space_group": "Fm-3m", "cell": {"a": 7.144}, "sites": [["W", "4a", 0, 0, 0], ["Co", "4b", 0.5, 0.5, 0.5], ["Co", "24d", 0, 0.25, 0.25]]}}, "values": {"formation_energy_eV_per_atom": 0.176, "energy_above_hull_meV_per_atom": 176, "cohesive_energy_eV_per_atom": 4.96, "band_gap_eV": 0.0, "states_at_fermi_level_per_eV_per_atom": 0.9, "unenhanced_sommerfeld_coefficient_mJ_per_K2_per_mol_of_atoms": 2.12, "density_g_per_cm3": 11.12, "volume_Å3_per_atom": 11.13, "magnetic_order": "ferromagnetic", "kind_of_order_is_decided_in_this_method": true, "net_moment_μB_per_formula_unit": 8.85, "formation_energy_with_spin_orbit_eV_per_atom": 0.177, "band_gap_with_spin_orbit_eV": 0.0, "states_at_fermi_level_with_spin_orbit_per_eV_per_atom": 0.91, "dimensions_of_bonding": 3, "is_polar": false, "nearest_neighbours_Å": {"Co–Co": 2.51, "W–Co": 2.51}, "neighbours": {"W": "12 Co at 2.51 Å [cuboctahedron]", "Co1": "12 Co at 2.51 Å [cuboctahedron]", "Co2": "2 W at 2.51 Å and 10 Co at 2.51 Å [cuboctahedron]"}, "lowest_mixture_of_other_formulas": [{"formula": "Co", "share_of_atoms": 0.875}, {"formula": "W", "share_of_atoms": 0.125}], "energy_above_that_mixture_meV_per_atom": 176}, "run_times": {"relaxation_and_ground_state": ["The learned potential PET-OMat, first guess at the structure, which DFT may not use (8 atoms): 9 s on 4 vCPUs (AMD EPYC).", "r²SCAN single point, 3 runs (8 atoms, spin-polarised): from 10 s (5×5×5 k-mesh) to 2.6 min (7×7×7 k-mesh, light settings) on 4 vCPUs (AMD EPYC), summing to 3.0 min.", "r²SCAN relaxation (8 atoms, 432 k-points, spin-polarised, 5 steps): 12 s on 4 vCPUs (AMD EPYC).", "r²SCAN relaxation, 3 runs (spin-polarised): from 12 s (8 atoms, 432 k-points, 7 steps) to 28 s (16 atoms, 256 k-points, 7 steps) on 16 vCPUs (AMD EPYC), summing to 55 s.", "r²SCAN single point, 10 runs: from 4 s (8 atoms, 7×7×7 k-mesh, light settings) to 28 s (16 atoms, 216 k-points, spin-polarised, light settings) on 4 vCPUs (AMD EPYC), summing to 2.1 min.", "r²SCAN single point, 4 runs (16 atoms, spin-polarised): from 11 s (256 k-points, light settings) to 20 s (512 k-points) on 16 vCPUs (AMD EPYC), summing to 58 s.", "r²SCAN single point with band energies (8 atoms, 1,024 k-points, bands at 96 k-points, spin-polarised): 22 s on 4 vCPUs (AMD EPYC).", "r²SCAN single point with density of states (8 atoms, 6×6×6 k-mesh, 12×12×12 k-mesh for the density of states, spin-polarised): 13 s on 4 vCPUs (AMD EPYC).", "r²SCAN+SOC single point with density of states (8 atoms, 6×6×6 k-mesh, 12×12×12 k-mesh for the density of states): 69 s on 16 vCPUs (AMD EPYC).", "Together these used 73 vCPU-minutes."]}}